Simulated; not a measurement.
{"formula": "C14H20N2O3S", "space_group": "P-1", "property": "refractive index and optical absorption", "method": {"name": "r²SCAN+rVV10 by independent particles, moved to HSE06's gap, without excitons, local fields, phonons or spin–orbit coupling", "program": "dft", "known_error": "In our tests on three crystals of molecules or rare-gas atoms the refractive index was 6 to 9% too high, partly because their relaxed cells are denser than the measured ones."}, "notes": ["Local fields, which are strong in a molecule or a molecular ion, would lower the index most along its bonds, and can halve the birefringence, though they hardly changed a carbonate's.", "The onsets rest on HSE06's gap, which is too narrow in such crystals, and leave out excitons, which lower a real edge and so take back much of that error, or reverse it. In our two tests, that gap lay 0.3 and 0.4 eV above the measured edge of absorption.", "Coordinates of k are in the reciprocal axes of the conventional cell.", "The remaining notes are on the crystal's structure and ground state.", "In a crystal of molecules, the gap in r²SCAN+rVV10 was typically 35 to 45% narrower than by G₀W₀ in our tests."], "caution": "Some of these results are doubtful; see the notes after them.", "values": {"refractive_index_at_long_wavelengths": 1.68, "electronic_permittivity": 2.83, "refractive_index_at_589_nm": 1.71, "refractive_index_at_589_nm_by_polarisation": {"at 32° from a": 1.59, "at 44° from c": 1.71, "at 21° from b": 1.82}, "birefringence_at_long_wavelengths": 0.198, "birefringence_at_589_nm": 0.229, "abbe_number": 30, "onset_of_direct_absorption_at_1_per_μm_eV": 4.1, "onset_above_band_gap_eV": 0.02, "onset_of_direct_absorption_at_10_per_μm_eV": 5.03, "direct_absorption_at_589_nm_per_μm": 0, "efficiency_of_an_ideal_solar_cell_0.5_μm_thick_by_direct_absorption_percent": 0.0}, "structure": {"cell": {"a": 6.533, "b": 10.461, "c": 10.923, "alpha": 101.83, "beta": 101.16, "gamma": 92.02}, "sites": [["C", "2i", 0.0023, 0.3446, 0.4244], ["C", "2i", 0.0259, 0.1067, 0.4081], ["C", "2i", 0.0352, 0.2169, 0.3344], ["C", "2i", 0.0985, 0.7562, 0.198], ["C", "2i", 0.1365, 0.8119, 0.7864], ["C", "2i", 0.1158, 0.8581, 0.1359], ["C", "2i", 0.238, 0.7546, 0.3115], ["C", "2i", 0.2525, 0.2323, 0.304], ["C", "2i", 0.2715, 0.9607, 0.1875], ["C", "2i", 0.289, 0.1802, 0.1678], ["C", "2i", 0.397, 0.8543, 0.361], ["C", "2i", 0.4156, 0.9565, 0.2993], ["C", "2i", 0.44, 0.2204, 0.9879], ["C", "2i", 0.4438, 0.5024, 0.7682], ["H", "2i", -0.0216, 0.6766, 0.1566], ["H", "2i", 0.0129, 0.4286, 0.3811], ["H", "2i", 0.0093, 0.8611, 0.0474], ["H", "2i", 0.0256, 0.0096, 0.3485], ["H", "2i", 0.1183, 0.8877, 0.5551], ["H", "2i", 0.1306, 0.7369, 0.8422], ["H", "2i", 0.127, 0.9075, 0.8473], ["H", "2i", 0.1528, 0.6648, 0.5536], ["H", "2i", 0.1188, 0.3612, 0.5135], ["H", "2i", 0.156, 0.1205, 0.4902], ["H", "2i", 0.2251, 0.6747, 0.3594], ["H", "2i", 0.2883, 0.8124, 0.7585], ["H", "2i", 0.32, 0.1826, 0.9022], ["H", "2i", 0.3226, 0.5257, 0.8233], ["H", "2i", 0.4187, 0.5422, 0.6823], ["H", "2i", 0.4557, 0.3968, 0.7451], ["H", "2i", 0.4642, 0.8585, 0.9916], ["H", "2i", 0.4589, 0.9667, 0.6632], ["H", "2i", 0.507, 0.8516, 0.4483], ["H", "2i", 0.4641, 0.6995, 0.0276], ["O", "2i", 0.1562, 0.4407, 0.2133], ["O", "2i", 0.2781, 0.4737, 0.0195], ["O", "2i", 0.4072, 0.2769, 0.3852], ["N", "2i", 0.2908, 0.0584, 0.1194], ["N", "2i", 0.3449, 0.2683, 0.0985], ["S", "2i", 0.3128, 0.4282, 0.1364]], "relaxed_in": "r²SCAN+rVV10", "starting_structure": "a measured one from the Crystallography Open Database"}, "ground_state": {"method": "r²SCAN+rVV10", "program": "dft", "energy_above_hull_meV_per_atom": 197, "magnetic_order": "none"}, "notes_on_the_results": {"notes": ["Every transition is moved up by 1.01 eV, which makes the least direct gap 4.10 eV, as in HSE06. That is also its band gap, to within 0.02 eV.", "The transition across r²SCAN+rVV10's least direct gap, at a point near k = (0.2, −0.04, 0.07), is weak: its Kane energy 2|p|²/m is 0.13 eV, as a mean over polarisations. The first transition at that point whose mean Kane energy is 1 eV or more lies 2.01 eV higher.", "Some polarisation reaches 1 per μm at 4.10 eV, but from 4.37 to 4.97 eV none does, and only at 5.06 eV do they all. The first polarisation lies at 22° from b and the last at 32° from a, 80° apart. In between, the strongest absorption falls back to 0.00 per μm, at 4.50 eV.", "Up to 11 eV, the mean ε₂, smoothed by 0.1 eV, has peaks of 2.7 at 5.2 eV and 2.8 at 6.4 eV.", "A weaker band lies below the main absorption, and the onset at 1 per μm may be either's.", "The remaining notes are on the crystal's structure and ground state.", "Its volume ends 8% smaller than in the measured structure from which it began. The calculation leaves out thermal and zero-point expansion."]}, "run_times": {"this_property": ["HSE06 single point with band energies (80 atoms, 12 k-points, bands at 8 k-points): 53 s on 32 vCPUs (Intel Xeon).", "r²SCAN+rVV10 single point with independent-particle optics (80 atoms, 30 k-points, 291 bands, k·p interpolation between the k-points): 41 s on 16 vCPUs (AMD EPYC).", "r²SCAN+rVV10 single point with independent-particle optics (80 atoms, 30 k-points, 1 k-point for the optics, 109 empty bands): 73 s on 16 vCPUs (Intel Xeon).", "Together these used 59 vCPU-minutes."]}}